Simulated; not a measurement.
{"formula": "BaSrNi2As4", "space_group": "Amm2", "property": "electric field gradients and quadrupole couplings", "method": {"name": "r²SCAN", "program": "our DFT code", "known_error": "In our tests on 74 crystals, 83 quadrupole couplings of various elements lay typically 10% from the measured ones, and within 25% four times in five, though small ones can be far off."}, "notes": ["The gradients are for atoms at rest. Vzz is the tensor's principal value of largest size. A coupling is the size of eQVzz/h, for the isotope's tabulated quadrupole moment Q (Stone, IAEA, INDC(NDS)-0833, 2021). A site's number counts its element's sites in the structure's order."], "caution": "Some of these results are doubtful; see the notes after them.", "structure": {"cell": {"a": 4.437, "b": 4.532, "c": 16.574}, "sites": [["Ba", "2a", 0, 0, 0], ["Sr", "2b", 0.5, 0, 0.2107], ["Ni", "2a", 0, 0, 0.7927], ["Ni", "2b", 0.5, 0, 0.4129], ["As", "2a", 0, 0, 0.3527], ["As", "2a", 0, 0, 0.6509], ["As", "2b", 0.5, 0, 0.5625], ["As", "2b", 0.5, 0, 0.8517]], "relaxed_in": "r²SCAN", "starting_structure": "a calculated one from the Open Quantum Materials Database"}, "values": {"sites": {"Ba": {"Vzz_1e21_V_per_m2": 1.17, "asymmetry": 0.55, "isotope": "137Ba", "quadrupole_coupling_size_MHz": 6.7, "highest_NQR_line_MHz": 3.52}, "Sr": {"Vzz_1e21_V_per_m2": -0.45, "asymmetry": 0.31, "isotope": "87Sr", "quadrupole_coupling_size_MHz": 3.29, "highest_NQR_line_MHz": 0.545}, "Ni1": {"Vzz_1e21_V_per_m2": 1.42, "asymmetry": 0.98, "isotope": "61Ni", "quadrupole_coupling_size_MHz": 5.56, "highest_NQR_line_MHz": 3.19}, "Ni2": {"Vzz_1e21_V_per_m2": 1.44, "asymmetry": 0.86, "isotope": "61Ni", "quadrupole_coupling_size_MHz": 5.64, "highest_NQR_line_MHz": 3.15}, "As1": {"Vzz_1e21_V_per_m2": -13.1, "asymmetry": 0.37, "Vzz_axis": "along c", "isotope": "75As", "quadrupole_coupling_size_MHz": 98.8, "highest_NQR_line_MHz": 50.5}, "As2": {"Vzz_1e21_V_per_m2": 24.3, "asymmetry": 0.83, "Vzz_axis": "along a", "isotope": "75As", "quadrupole_coupling_size_MHz": 182, "highest_NQR_line_MHz": 101}, "As3": {"Vzz_1e21_V_per_m2": -23.6, "asymmetry": 0.92, "Vzz_axis": "along b", "isotope": "75As", "quadrupole_coupling_size_MHz": 177, "highest_NQR_line_MHz": 100}, "As4": {"Vzz_1e21_V_per_m2": -12.1, "asymmetry": 0.41, "Vzz_axis": "along c", "isotope": "75As", "quadrupole_coupling_size_MHz": 91.0, "highest_NQR_line_MHz": 46.7}}}, "ground_state": {"method": "r²SCAN", "program": "our DFT code", "energy_above_hull_meV_per_atom": 21, "magnetic_order": "none"}, "notes_on_the_results": {"notes": ["By Löwdin's projections, As1's p orbital along the axis of Vzz holds 1.35 electrons, and the two across it 1.15 each on average; As2's p orbital along the axis of Vzz holds 0.96 electrons, and the two across it 1.30 each on average; As3's p orbital along the axis of Vzz holds 1.41 electrons, and the two across it 1.08 each on average. These counts move charge from anions to cations, so they compare only between sites with like neighbours, and to about 0.03 electron. In our tests such counts followed large changes of a gradient, but not always those of about 10%.", "The gradient at Ni1 and Ni2 is less sure than the known error says. In our repeats of gradients over 0.3 × 10²¹ V/m² that passed our other checks, our DFT code's and VASP's sizes differed by over a quarter at 17 of 48 sites of Ni and 12 of 44 of Ir, against 4% of all others.", "At Ba, Sr, Ni1 and Ni2, a coarser mesh of k-points may change the gradient by up to a quarter, or by 0.04 × 10²¹ V/m² where it is small.", "Where the asymmetry is near 1, Vzz's sign and axis say little."]}, "run_times": {"this_property": ["Our DFT code, r²SCAN single point with electric field gradients, 2 runs (8 atoms): 29 s (1,188 k-points) and 58 s (2,400 k-points) on 16 vCPUs (AMD EPYC).", "Our DFT code, r²SCAN single point (8 atoms, 512 k-points): 65 s on 4 vCPUs (AMD EPYC).", "Together these used 28 vCPU-minutes."]}}